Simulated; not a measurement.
{"property": "adsorption energy beyond DFT", "adsorbate": "AlMe3", "adsorbate_name": "trimethylaluminium", "adsorbate_formula": "C3H9Al", "surface": "bare TiN(100)", "series": ["Adsorption of the methylaluminium chlorides on bare TiN(100), changing the number of Cl", "Adsorption of compounds of Al on bare TiN(100), changing the ligands", "Adsorption of the compounds MMe3 on bare TiN(100), changing the central atom M", "Adsorption of AlMe3 on the bare (100) faces of cubic nitrides and carbides, changing the compound", "Adsorption of AlMe3 on the metals, nitrides and oxides that meet in selective deposition, changing the surface"], "definition": "The energy of the slab with one adsorbate, less those of the relaxed clean slab and the free adsorbate, so that a negative one means binding. It has no zero-point, thermal or spin–orbit term.", "slab": "The slab was cut from the bulk crystal, with 4 atomic layers. The lowest 2 are held at the bulk's places. Its cell has 52 Ti and 52 N, and one adsorbate on one side, which is 0.86 per nm².", "structures": "A value beyond DFT is from single points on r²SCAN+rVV10's lattice and structures, and not at its own minimum. The structure with the adsorbate is the lowest found in which it stays whole, from poses that learned potentials proposed. Its Al is bonded to 1 N of the surface; 2 of its C are each bonded to 1 Ti of the surface.", "methods": {"RPA": "Exact exchange and the RPA's correlation on PBEsol's orbitals, with PAW, cutoffs of 570 eV for the orbitals and 200 eV for the response, and the DFT code's own corrections for that cutoff and for the mesh. It takes the whole slab, without spin, in a cell 24 Å high, with a shifted 2×2 mesh, and the free adsorbate in a box. The slab has Fermi–Dirac smearing of 0.1 eV.", "the functionals": "Plane-wave PAW DFT, with a dipole correction and Gaussian smearing of 0.2 eV, extrapolated to none. r²SCAN+rVV10 relaxed the slabs at a cutoff of 570 eV with a shifted 2×2 mesh, and their energies are single points with a Γ-centred 3×3 mesh. rev-vdW-DF2 and vdW-DF2 each relaxed the lowest structure and its references again, with no search of its own (so a looser form may be lower in it) and with the slab scaled to its own lattice, at 510 eV (570 for vdW-DF2). The free adsorbate is in a box, at Γ with 0.01 eV of smearing, relaxed from a conformer that the learned potential OrbMol chose. The DFT code's cutoffs are the middle of a smooth edge, and its single points have its search for lower electronic states. The slab's runs have no spin."}, "known_errors": {"beyond DFT": "This sort of face and adsorbate is unchecked against measurements. In tests of convergence alone, a finer mesh or a higher response cutoff moved the RPA by 0.01 eV (1%) on average.", "the functionals": "Against 5 measured energies of small molecules on RuO₂, IrO₂ and TiN, r²SCAN+rVV10 failed our check. It missed them by 0.47 eV on average (41% of their mean), mostly binding too strongly. The other methods' errors in the energies were 31% in rev-vdW-DF2, 17% in vdW-DF2 and 36% in RPBE. None of those adsorbates had Al. Against the RPA on its own structures, on Cu, Ru, Mo and TiN, r²SCAN+rVV10 bound molecules more strongly by 0.42 eV on average (44%, in 38 cases), and atoms and radicals by 0.45 eV (12%, in 17). rev-vdW-DF2 did so by 21% and 13%. In 70 random cases, two searches that were at least as thorough as this one differed by over 0.05 eV in five (by up to 1.2 eV, or about 50%), and in a sixth only one of them found a minimum with the molecule whole. So a lower structure is missed in a few per cent or more. In 25 cases, 1.3 to 2 times the area moved the energy by 0.02 eV on average (1%), and 0.19 at most. On ten metallic faces two more held layers moved CO's and O's energies by 0.06 eV on average (2%), and by 0.13 at most. "}, "notes": ["The energies count from a single molecule, but its vapour can be largely dimers or larger clusters, from which it would bind less strongly."], "adsorption_energy_eV": {"RPA": -1.77, "r²SCAN+rVV10": -2.15, "rev-vdW-DF2": -1.8, "vdW-DF2": -1.31}, "agreement": "All the methods agree on the sign.", "structure": {"about": "In Å, from the slab's nearest atom, with z along the outward normal.", "cell_ang": [[10.77, 0.0, 0.0], [0.0, 10.77, 0.0], [0.0, 0.0, 27.0]], "adsorbate": ["Al 0.23 -0.16 1.92", "C 0.19 -2.11 2.45", "H 0.77 -2.02 3.38", "H 0.62 -3.00 1.98", "H -0.84 -2.37 2.72", "C -1.24 0.81 2.82", "H -1.10 0.70 3.90", "H -2.25 0.42 2.60", "H -1.28 1.88 2.61", "C 2.01 0.64 2.45", "H 1.85 1.69 2.72", "H 2.15 0.08 3.38", "H 3.00 0.59 1.98"], "nearest_atoms_of_the_slab": ["N 0.00 0.00 0.00", "Ti 0.42 -2.15 -0.15", "Ti 2.15 0.43 -0.15", "N 0.84 -4.17 -0.09", "N 4.17 0.83 -0.09", "N 1.67 2.50 -0.10", "N -1.67 -2.50 -0.10", "Ti -2.13 -0.41 -0.22", "Ti -0.43 2.13 -0.22", "N -2.49 1.66 -0.11", "N 2.51 -1.67 -0.08", "Ti 2.92 -3.73 -0.23", "Ti 4.58 -1.26 -0.23", "Ti 3.74 2.92 -0.23", "Ti -1.25 -4.58 -0.23", "N -4.14 -0.83 -0.07", "N -0.83 4.14 -0.07", "Ti -4.56 1.25 -0.24", "Ti -2.90 3.72 -0.24"]}, "run_times": ["the RPA on PBEsol's orbitals, in the DFT code, 2 runs (104 to 117 atoms): 251 to 261 s each on one H200.", "the RPA on PBEsol's orbitals, for the free adsorbate, in the DFT code (13 atoms): 27 s on one H100."]}